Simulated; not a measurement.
{"formula": "MgGe2Br6", "space_group": "C2/m", "property": "one free layer's structure and bands, and the energy to peel it off the crystal", "method": {"name": "r²SCAN+rVV10, with HSE06 for the gap that is marked so", "program": "dft", "known_error": "In our tests its exfoliation energies lay within the wide scatter of measurements for three crystals and 35% under the one measurement for a fourth, the gaps of 11 monolayers were on average a fifth narrower than tunnelling spectra give on a substrate (which itself narrows them), and the ionisation energies of three dichalcogenides were within 0.15 eV of the usual values on a substrate, so that with the narrow gaps their affinities came out 0.4 to 0.6 eV too large, while wide-gap BN's ionisation energy was 1.5 eV too small. Those tests were all without HSE06."}, "notes": ["Here k is in the reciprocal vectors of the layer's cell.", "The layer's values leave out spin–orbit coupling.", "The shortest contact between the crystal's layers is Br–Br.", "The layer was relaxed with about 14 Å of vacuum between its images, keeping its symmetry, and wasn't tested for distortions or unstable vibrations. Its cell is converged to about 0.3% by its stress, with any steps made between relaxations in fixed cells.", "The space group and the ground state are the bulk crystal's, as are the sizes of the errors in the later notes, though their warnings about the method hold for the layer too.", "The remaining notes are on the crystal's structure and ground state.", "The gap of a halide in r²SCAN+rVV10 is typically 25 to 35% too narrow, by our tests."], "caution": "Some of these results are doubtful; see the notes after them.", "values": {"exfoliation_energy_meV_per_Å2": 12.0, "exfoliation_energy_meV_per_atom": 54, "layer_band_gap_eV": 2.92, "layer_gap_is_direct": false, "layer_least_direct_gap_eV": 3.3, "layer_valence_top_at": "a point near k = (0.1, 0.45)", "layer_conduction_bottom_at": "Γ", "layer_band_gap_hse06_eV": 3.41, "layer_ionisation_energy_eV": 6.55, "layer_electron_affinity_eV": 3.63, "layer_magnetic_order": "none", "layer_thickness_between_outermost_nuclei_Å": 3.29, "layer_strain_when_freed_percent": 0.0, "layer_spacing_in_the_crystal_Å": 6.31, "shortest_contact_between_layers_Å": 3.84}, "structure": {"free_layer": {"layer_group_in_its_standard_setting": "c2/m11", "cell": {"a": 3.933, "b": 10.501, "gamma": 100.79}, "columns": ["element", "x", "y", "height_Å"], "atoms": [["Mg", 0.0, 0.0, 0.0], ["Ge", 0.6652, 0.3305, -0.021], ["Ge", 0.3348, 0.6695, 0.021], ["Br", 0.2189, 0.4377, -1.645], ["Br", 0.8964, 0.7929, -1.562], ["Br", 0.5534, 0.1067, -1.5], ["Br", 0.4466, 0.8933, 1.5], ["Br", 0.1036, 0.2071, 1.562], ["Br", 0.7811, 0.5623, 1.645]], "relaxed_in": "r²SCAN+rVV10"}, "bulk_crystal": {"cell": {"a": 16.998, "b": 3.933, "c": 7.829, "beta": 101.75}, "sites": [["Mg", "2a", 0, 0, 0], ["Ge", "4i", 0.3347, 0, 0.6704], ["Br", "4i", 0.1594, 0, 0.0684], ["Br", "4i", 0.1603, 0, 0.5779], ["Br", "4i", 0.4991, 0, 0.7623]], "relaxed_in": "r²SCAN+rVV10", "starting_structure": "a calculated one from the Alexandria database"}}, "ground_state": {"method": "r²SCAN+rVV10", "program": "dft", "energy_above_hull_meV_per_atom": 14, "magnetic_order": "none"}, "notes_on_the_results": {"notes": ["Where the edges lie is less sure than the gap, since other valleys may come close.", "In HSE06, by the DFT code, at the same positions and without spin–orbit coupling, the layer's gap is 3.41 eV, indirect by 0.41 eV. The crystal's gap in HSE06 is 3.29 eV."]}, "run_times": {"this_property": ["r²SCAN+rVV10 single point, 9 runs (9 atoms): from 10 s to 24 s (both of those: 90 k-points) on 4 vCPUs (Intel Xeon), summing to 2.6 min.", "r²SCAN+rVV10 relaxation in a fixed cell, 3 runs (9 atoms, 18 k-points, cell with vacuum): from 9 s to 12 s (both of those: 4 steps) on 16 vCPUs (Intel Xeon), summing to 30 s.", "r²SCAN+rVV10 single point with band energies, 3 runs (9 atoms, 18 k-points, cell with vacuum): from 11 s (bands at 51 k-points) to 14 s (bands at 53 k-points) on 16 vCPUs (Intel Xeon), summing to 37 s.", "HSE06 single point with band energies (9 atoms, 20 k-points, bands at 3 k-points): 27 s on 32 vCPUs (Intel Xeon).", "HSE06 single point with band energies (9 atoms, 36 k-points, bands at 4 k-points): 12 s on 16 vCPUs (Intel Xeon).", "Together these used 46 vCPU-minutes."]}}